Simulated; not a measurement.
{"formula": "Zn4SeS3", "space_group": "R3m", "property": "large polarons", "method": {"name": "r²SCAN, by Fröhlich's model and Feynman's solution of it, from the band masses, the Born charges and the vibrations at Γ", "program": "dft", "known_error": "In our tests on six simple semiconductors and halides, the electrons' coupling lay within 20% of the value that follows from measurements in five (listed by Devreese, arXiv:cond-mat/0004497) and was half of it in CuCl (whose measured phonon we took from memory), and holes, edges of d or f bands and compounds of Pb, Bi or Po weren't tested."}, "notes": ["Spin–orbit coupling is left out. Where an edge is made of the levels of Se, other than s levels, it can change that carrier's mass severalfold, and the other values change with the mass.", "Masses are in electron masses, at the polar phonons' energy from each band edge, and α is the Fröhlich coupling. The model leaves out short-range forces, which can trap a carrier whatever its α.", "The remaining notes are on the crystal's structure and ground state.", "The gap in r²SCAN is typically 20 to 30% too narrow, by our tests."], "values": {"electron_frohlich_coupling": 0.497, "electron_polaron_binding_meV": 20, "electron_polaron_mass_m_e": 0.2, "hole_frohlich_coupling": 1.11, "hole_polaron_binding_meV": 44, "hole_polaron_mass_m_e": 1.1, "mean_longitudinal_polar_phonon_meV": 39}, "structure": {"cell": {"a": 3.859, "c": 37.837}, "sites": [["Zn", "3a", 0, 0, 0], ["Zn", "3a", 0, 0, 0.2445], ["Zn", "3a", 0, 0, 0.4963], ["Zn", "3a", 0, 0, 0.748], ["Se", "3a", 0, 0, 0.3092], ["S", "3a", 0, 0, 0.0615], ["S", "3a", 0, 0, 0.558], ["S", "3a", 0, 0, 0.8097]], "relaxed_in": "r²SCAN", "starting_structure": "a calculated one from the Alexandria database"}, "ground_state": {"method": "r²SCAN", "program": "dft", "energy_above_hull_meV_per_atom": 10, "magnetic_order": "none"}, "notes_on_the_results": {"notes": ["ε∞ is 5.67 and ε₀ is 8.81, and 1/ε∞ − 1/ε₀, as a mean over directions, is 0.0628. The longitudinal polar modes that screen most lie between 35 and 42 meV.", "Electrons, at Γ: the conductivity mass is 0.18, and α uses ⟨√m⟩² = 0.18. Summed over the polar modes, α is 0.50, and with a mean phonon of 39 meV the length √(ħ/2mω) is 23.2 Å. The polaron is bound by 19.7 meV, and its mass is 0.20.", "Holes, at Γ: the conductivity mass is 0.87, and α uses ⟨√m⟩² = 0.91, over 2 bands. Summed over the polar modes, α is 1.11, and with a mean phonon of 39 meV the length √(ħ/2mω) is 10.3 Å. The polaron is bound by 44.5 meV, and its mass is 1.1. With the band's anisotropy, the coupling adds to the polaron's mass, to first order, as α = 1.47 would in a round band. By direction and band, the masses run from about 0.16 to 12 or more, so one mass stands for them only roughly.", "Each band within 0.12 eV of an edge is calculated out to 0.4 Å⁻¹ from it, and interpolated smoothly between the calculated directions. The conductivity mass is from the carriers' mean squared speed in those bands, by Boltzmann's weights. Their kT is set to two fifths of the phonons' energy, so that a parabolic band's current would be carried at that energy.", "For the coupling and the range of masses, a band is taken as a parabola in each direction, which understates α and the polaron's mass where it flattens further out. Where it doesn't reach the phonons' energy, the parabola is fitted where it comes nearest to that, and is rough. In the coupling, a split-off band counts by its Boltzmann factor at 300 K, or is left out if it's over 0.04 eV away and flat in some direction. A polaron's mass is the conductivity mass times the factor that Feynman's whole solution gives for the ellipsoid that best fits its band."]}, "run_times": {"this_property": ["r²SCAN DFPT Γ-point phonons, permittivity and Born charges with their ground state (8 atoms, 98 k-points, 392-point k-mesh for the density and further k-points of its own for the field's response): 34 s on 16 vCPUs (AMD EPYC).", "r²SCAN single point with band energies, 2 runs (8 atoms, 100 k-points): 15 s (bands at 56 k-points) and 41 s (bands at 169 k-points) on 4 vCPUs.", "Together these used 13 vCPU-minutes."]}}